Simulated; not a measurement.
{"formula": "Ca2Fe2Si5O14(OH)", "space_group": "P-1", "property": "relaxed structure and formation energy", "method": {"name": "r²SCAN+U (U = 2.5 eV on Fe)", "program": "dft", "known_error": "On oxides and halides with a U in our tests, it missed measured formation enthalpies by 0.03 eV per atom and volumes by 1% on average. Its competing phases and elements may have used any of our builds. Put on one zero, their energies agreed within 0.13 meV per atom in nine of ten, but about one magnetic run in fifty ended in another state."}, "notes": ["A learned potential took the relaxation's first steps, and DFT finished it. No distortion of lower symmetry was looked for, except any that an order of spins or orbitals brings, so the crystal may be unstable against one.", "The hull is built from a list of measured and predicted phases of these elements, in the same method. Most of those were relaxed by a learned potential and then loosely by DFT, which in a few left the potential's cell as it was.", "The energies of the metals with a U, and of O₂, F₂ and Cl₂, each have a shift that is fitted to measured formation enthalpies.", "A label such as Ca1 counts that element's sites, in the structure's order.", "Our list of phases has no other structure of this formula, so none was compared.", "Its gap is called direct or indirect in the zone of the magnetic cell, which is twice as large as the crystal's primitive cell and folds its bands.", "In our tests on oxides, the gap in r²SCAN with a U missed measured ones by 0.5 eV on average, and was about as often too wide as too narrow.", "r²SCAN+U can choose the wrong magnetic order, or give one to a crystal that really has none."], "caution": "Some of these results are doubtful; see the notes after them.", "values": {"formation_energy_eV_per_atom": -2.836, "energy_above_hull_meV_per_atom": 1, "band_gap_eV": 1.01, "gap_is_direct": true, "least_direct_gap_eV": 1.01, "density_g_per_cm3": 3.38, "volume_Å3_per_atom": 11.28, "magnetic_order": "antiferromagnetic", "kind_of_order_is_decided_in_this_method": true, "net_moment_μB_per_formula_unit": 0.0, "dimensions_of_bonding": 3, "is_polar": false, "nearest_neighbours_Å": {"H–O": 1.01, "Si–O": 1.59, "Fe–O": 1.94, "Ca–O": 2.28}, "neighbours": {"Ca1": "8 O (6 at 2.28 to 2.70 and 2 at 3.05 to 3.06 Å) [1 more O at 3.49 Å]", "Ca2": "8 O at 2.32 to 2.90 Å [1 more O at 3.37 Å]", "Fe1": "6 O at 2.03 to 2.22 Å [FeO₆ octahedron, angles 81 to 97°]", "Fe2": "6 O at 1.94 to 2.20 Å [FeO₆ octahedron, uneven bonds, angles 83 to 99°]", "H": "1 O at 1.01 Å, facing 1 O at 1.54 Å (O–H···O 175°)", "Si1, Si2, Si3, Si4 and Si5": "4 O at 1.59 to 1.67 Å [SiO₄ tetrahedron, angles 101 to 117°]", "O1, O4 and O8": "1 Si at 1.61 to 1.63 Å, 2 Fe at 2.09 to 2.22 Å and 1 Ca at 2.33 to 2.42 Å", "O2, O3, O5 and O11": "1 Si at 1.59 to 1.62 Å, 1 Fe at 1.94 to 2.12 Å and 1 Ca at 2.32 to 2.37 Å", "O6": "1 Si at 1.62 Å, 1 Fe at 2.06 Å (Si–O–Fe 124°) and 2 Ca at 2.35 and 2.70 Å", "O7": "2 Si at 1.64 and 1.66 Å (134° apart) and 2 Ca at 3.05 and 3.06 Å", "O9 and O12": "2 Si at 1.63 to 1.66 Å (131 to 144° apart) and 1 Ca at 2.45 to 2.60 Å", "O10": "2 Si at 1.65 and 1.67 Å (139° apart) and 2 Ca at 2.56 and 2.90 Å", "O13": "2 Si at 1.61 and 1.63 Å (137° apart)", "O14": "1 H at 1.01 Å, 1 Si at 1.63 Å and 1 Ca at 2.28 Å", "O15": "1 H at 1.54 Å (bonded to another atom), 1 Si at 1.60 Å and 1 Fe at 2.01 Å (Si–O–Fe 147°)"}, "shortest_distances_of_other_pairs_Å": {"Si–Si": 3.02, "Ca–Si": 3.03, "Fe–Si": 3.2, "Ca–Fe": 3.26, "Fe–Fe": 3.27, "Ca–Ca": 3.87}, "lowest_mixture_of_other_formulas": [{"formula": "SiO2", "space_group": "P3_221", "share_of_atoms": 0.28, "formation_energy_eV_per_atom": -3.12, "structure_is_from": "the Materials Project"}, {"formula": "Ca3Fe2Si3O12", "space_group": "Ia-3d", "share_of_atoms": 0.267, "formation_energy_eV_per_atom": -2.969, "structure_is_from": "the Materials Project"}, {"formula": "CaFe3Si2O8(OH)", "space_group": "Pnma", "share_of_atoms": 0.213, "formation_energy_eV_per_atom": -2.404, "structure_is_from": "the Materials Project"}, {"formula": "CaFeSi2O6", "space_group": "C2/c", "share_of_atoms": 0.133, "formation_energy_eV_per_atom": -2.93, "structure_is_from": "the Materials Project"}, {"formula": "Ca2Si2O5(OH)2·H2O", "space_group": "Fdd2", "share_of_atoms": 0.107, "formation_energy_eV_per_atom": -2.516, "structure_is_from": "the Materials Project"}], "energy_above_that_mixture_meV_per_atom": 1}, "measured": ["Measured at an unlisted temperature: a = 6.707 Å, b = 7.682 Å, c = 11.820 Å, α = 105.67°, β = 92.33° and γ = 93.97° (Kristallografiya 20, 730, 1975; COD 9015984). The relaxed volume is 3.4% smaller. Only the cell is compared, since that entry's coordinates are uncertain.", "Measured: density 3.36 g/cm³ (babingtonite).", "Measured: density 3.4 g/cm³ (babingtonite, from specific gravity).", "Measured: volume 11.68 Å³/atom (diffraction)."], "structure": {"cell": {"a": 6.716, "b": 7.475, "c": 11.619, "alpha": 104.12, "beta": 91.69, "gamma": 93.82}, "sites": [["Ca", "2i", 0.1414, 0.2806, 0.4421], ["Ca", "2i", 0.3008, 0.7387, 0.022], ["Fe", "2i", 0.0588, 0.0952, 0.1438], ["Fe", "2i", 0.1842, 0.5467, 0.7355], ["H", "2i", 0.4772, 0.3865, 0.5951], ["Si", "2i", 0.1063, 0.8272, 0.3352], ["Si", "2i", 0.211, 0.3063, 0.9464], ["Si", "2i", 0.3106, 0.4877, 0.2144], ["Si", "2i", 0.341, 0.7875, 0.553], ["Si", "2i", 0.4256, 0.9605, 0.8142], ["O", "2i", 0.0281, 0.1794, 0.9776], ["O", "2i", 0.0564, 0.0105, 0.2971], ["O", "2i", 0.082, 0.3041, 0.6423], ["O", "2i", 0.1251, 0.3731, 0.2564], ["O", "2i", 0.1571, 0.4691, 0.8854], ["O", "2i", 0.1833, 0.6298, 0.5793], ["O", "2i", 0.2263, 0.8955, 0.467], ["O", "2i", 0.2488, 0.8163, 0.8395], ["O", "2i", 0.2502, 0.7045, 0.2366], ["O", "2i", 0.3395, 0.4261, 0.0696], ["O", "2i", 0.3643, 0.0483, 0.1201], ["O", "2i", 0.3727, 0.1775, 0.8711], ["O", "2i", 0.4352, 0.9332, 0.6713], ["O", "2i", 0.4655, 0.3026, 0.5124], ["O", "2i", 0.4786, 0.5204, 0.7192]], "relaxed_in": "r²SCAN+U (U = 2.5 eV on Fe)", "before_relaxation": {"source": "a calculated one from the Materials Project", "space_group": "P-1", "cell": {"a": 6.79, "b": 7.589, "c": 11.768, "alpha": 104.41, "beta": 91.82, "gamma": 94.02}, "sites": [["Ca", "2i", 0.1403, 0.2808, 0.4417], ["Ca", "2i", 0.2992, 0.7379, 0.0224], ["Fe", "2i", 0.0604, 0.0943, 0.1445], ["Fe", "2i", 0.1856, 0.5461, 0.7354], ["H", "2i", 0.4778, 0.3857, 0.5949], ["Si", "2i", 0.1074, 0.8257, 0.336], ["Si", "2i", 0.211, 0.3057, 0.9459], ["Si", "2i", 0.3092, 0.4877, 0.2146], ["Si", "2i", 0.3414, 0.7855, 0.5538], ["Si", "2i", 0.425, 0.9603, 0.8144], ["O", "2i", 0.0271, 0.1789, 0.9757], ["O", "2i", 0.0611, 0.0097, 0.2996], ["O", "2i", 0.0814, 0.3051, 0.6418], ["O", "2i", 0.1241, 0.3719, 0.2558], ["O", "2i", 0.1619, 0.4682, 0.8847], ["O", "2i", 0.1834, 0.6292, 0.5808], ["O", "2i", 0.2279, 0.8914, 0.4675], ["O", "2i", 0.2482, 0.8161, 0.8399], ["O", "2i", 0.2489, 0.703, 0.2364], ["O", "2i", 0.3376, 0.426, 0.0699], ["O", "2i", 0.3631, 0.0461, 0.1212], ["O", "2i", 0.3734, 0.1764, 0.8726], ["O", "2i", 0.4331, 0.9333, 0.672], ["O", "2i", 0.4648, 0.3032, 0.511], ["O", "2i", 0.4796, 0.5174, 0.7186]]}}, "notes_on_the_results": {"notes": ["Through its 8 O, Ca1 shares edges with 2 Ca, 3 Fe and 3 Si, and corners with 4 Si. Through its 8 O, Ca2 shares edges with 1 Ca, 3 Fe and 4 Si, and corners with 4 Si. Through its 6 O, Fe1 shares edges with 3 Ca and 2 Fe, and corners with 6 Si. Through its 6 O, Fe2 shares edges with 3 Ca and 1 Fe, and corners with 6 Si. Through its 4 O, each Si shares edges with 1 to 2 Ca, and corners with 1 to 3 Ca, 1 to 3 Fe and 2 Si (Si–O–Si 131 to 144°).", "The formation energy is relative to fcc Ca, Fe's fitted energy, H₂ molecules, diamond Si and O₂'s fitted energy.", "The relaxed crystal is itself among the listed phases, one from the Materials Project, and the Materials Project or the COD lists a sample in its space group.", "Occupations of the d shells' natural orbitals, out of 1 for each spin, with U = 2.5 eV on Fe: Fe1, majority 1.00 × 3, 0.99 × 2 and minority 0.98, 0.11, 0.08, 0.03 × 2; Fe2, majority 1.00 × 3, 0.99 × 2 and minority 0.25, 0.21, 0.10, 0.08, 0.07.", "The electrons with a U may settle in several states, and this is the lowest that a search found in this cell."]}, "run_times": {"relaxation_and_ground_state": ["The learned potential PET-OMat, first guess at the structure, which DFT may not use (50 atoms): 32 s on 4 vCPUs (AMD EPYC).", "r²SCAN+U single point, 49 runs: from 15 s (50 atoms, 36 k-points, light settings) to 2.5 min (100 atoms, 45 k-points, spin-polarised) on 16 vCPUs (AMD EPYC), summing to 45 min.", "r²SCAN+U search for the lowest filling of the orbitals, 2 runs (spin-polarised, light settings): 70 s (100 atoms, 4 k-points) and 1.9 min (50 atoms, 6 k-points) on 16 vCPUs (AMD EPYC).", "r²SCAN+U relaxation, 2 runs (50 atoms, spin-polarised): 53 s (36 k-points, 2 steps) and 68 s (18 k-points, 8 steps) on 16 vCPUs (AMD EPYC).", "r²SCAN+U single point with band energies, 2 runs (100 atoms, 45 k-points, spin-polarised): 3.3 min (bands at 54 k-points) and 3.7 min (bands at 52 k-points) on 16 vCPUs (AMD EPYC).", "Together these used 15 vCPU-hours."]}}